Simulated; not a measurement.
{"formula": "Li2MnO3", "space_group": "C2/m", "property": "phonon spectrum", "method": {"name": "harmonic phonons by finite displacements in r²SCAN+U", "program": "The DFT code for the forces and phonopy 4.13 for the interpolation, with our own scripts for the force constants and sums", "known_error": "In our tests of r²SCAN on magnetic insulators, mostly with a U, the highest optical frequency at Γ, without any longitudinal shift, was typically 1% from the measured one and at worst 35% (17 crystals), and the entropy, which lacks the spins' part, up to 22% too low (4)."}, "notes": ["The force constants are from frozen waves at 6 distinct wavevectors, on a superlattice that is at least 9 Å across.", "The LO–TO splitting is from Born charges and ε∞ found by perturbation theory with PBEsol+U, on the crystal as relaxed in PBEsol+U, with a U of 3.9 eV on Mn, so the longitudinal modes and the highest frequency are less sure than the rest.", "The optical frequencies at Γ are without the shift of the longitudinal modes.", "On a superlattice under 10 Å across the displacements may be off by 5% or more, since it has few of the long waves on which they rest.", "The sums over the modes are given whether or not the crystal survives to each temperature, and leave out anharmonicity, thermal expansion and the spins' part.", "An instability between the calculated wavevectors could be missed, as could a weak one to a uniform strain.", "The Debye temperature is that of a Debye spectrum with the same mean frequency, and can lie far from the usual one, which rests on the sound waves.", "The dispersion's lines are in the reciprocal axes of the conventional cell, and run from Γ up to the wave that doubles the primitive cell. A point with * is interpolated, which is least sure for the lowest branches, and can make a real mode imaginary. At ζ = 0 the longitudinal modes have their shift for that direction. On a superlattice under 10 Å across, a low mode with * can be off by half or more, as one was in our test of HfVGe.", "Wavevectors q are in the reciprocal axes of the conventional cell. After ≡ comes the shortest equivalent one.", "The remaining notes are on the crystal's structure and ground state.", "In our tests on oxides, the gap in r²SCAN with a U missed measured ones by 0.5 eV on average, and was about as often too wide as too narrow.", "r²SCAN+U can choose the wrong magnetic order, or give one to a crystal that really has none."], "caution": "The crystal's structure or ground state is in some doubt; see the notes after the results.", "structure": {"cell": {"a": 4.919, "b": 8.507, "c": 5, "beta": 109.42}, "sites": [["Li", "2a", 0, 0, 0], ["Li", "2d", 0, 0.5, 0.5], ["Li", "4g", 0, 0.3389, 0], ["Mn", "4h", 0, 0.1671, 0.5], ["O", "4i", 0.2191, 0, 0.7272], ["O", "8j", 0.2461, 0.1785, 0.2761]], "relaxed_in": "r²SCAN+U (U = 1.7 eV on Mn)", "starting_structure": "a measured one from the Crystallography Open Database"}, "values": {"has_imaginary_modes": false, "highest_frequency_cm-1": 718, "optical_frequencies_at_gamma_cm-1": [207, 252, 255, 272, 312, 332, 347, 347, 349, 367, 379, 382, 402, 426, 430, 433, 446, 446, 450, 450, 480, 497, 499, 500, 507, 516, 536, 537, 583, 586, 632, 640, 647], "highest_longitudinal_frequency_at_gamma_cm-1": 707, "frequencies_at_zone_boundary_cm-1": {"q = (0, 0, 1/2)": [97, 102, 191, 192, 224, 264, 297, 315, 331, 337, 352, 352, 371, 397, 401, 414, 414, 422, 429, 431, 440, 456, 470, 490, 492, 504, 504, 516, 534, 541, 550, 580, 589, 631, 690, 718], "q = (1, 0, 0) ≡ (0, 1, 0)": [143, 176, 186, 240, 242, 271, 272, 286, 286, 295, 339, 347, 348, 357, 382, 384, 399, 416, 419, 435, 443, 452, 466, 477, 498, 505, 509, 518, 534, 563, 566, 609, 627, 645, 693, 701], "q = (1/2, 1/2, 0)": [149, 179, 203, 238, 258, 269, 280, 290, 295, 314, 334, 357, 357, 364, 366, 389, 401, 423, 429, 437, 439, 456, 463, 465, 486, 497, 517, 525, 557, 562, 571, 595, 615, 628, 688, 690], "q = (1, 0, 1/2) ≡ (0, 1, 1/2)": [173, 201, 218, 233, 234, 277, 278, 289, 304, 320, 330, 337, 348, 369, 375, 378, 395, 414, 426, 436, 444, 454, 460, 476, 491, 492, 507, 524, 554, 556, 593, 596, 632, 634, 660, 663], "q = (1/2, 1/2, 1/2)": [174, 184, 202, 228, 255, 270, 282, 287, 290, 298, 315, 320, 349, 355, 368, 381, 401, 420, 420, 437, 447, 460, 465, 473, 484, 498, 506, 521, 536, 560, 586, 615, 636, 645, 670, 678]}, "dispersion_cm-1": {"(ζ, 0, 0)": {"ζ = 0": [0, 0, 0, 236, 252, 255, 272, 312, 332, 347, 347, 350, 368, 379, 382, 405, 430, 433, 434, 446, 450, 450, 472, 490, 497, 500, 507, 516, 536, 537, 583, 586, 632, 640, 643, 701], "ζ = 1/2*": [153, 169, 215, 244, 256, 265, 266, 275, 291, 316, 344, 363, 364, 369, 374, 396, 396, 416, 424, 432, 443, 449, 464, 479, 488, 488, 520, 524, 550, 558, 566, 602, 607, 645, 664, 708], "ζ = 1": [143, 176, 186, 240, 242, 271, 272, 286, 286, 295, 339, 347, 348, 357, 382, 384, 399, 416, 419, 435, 443, 452, 466, 477, 498, 505, 509, 518, 534, 563, 566, 609, 627, 645, 693, 701]}, "(0, ζ, 0)": {"ζ = 0": [0, 0, 0, 207, 252, 272, 280, 312, 332, 347, 349, 354, 367, 379, 382, 402, 426, 433, 438, 446, 450, 450, 472, 480, 497, 499, 507, 516, 536, 537, 583, 586, 632, 640, 647, 702], "ζ = 1/2*": [85, 102, 166, 207, 242, 271, 292, 295, 317, 318, 332, 354, 363, 364, 391, 393, 404, 419, 424, 429, 455, 456, 467, 477, 496, 507, 509, 517, 533, 541, 599, 615, 623, 634, 660, 705], "ζ = 1": [143, 176, 186, 240, 242, 271, 272, 286, 286, 295, 339, 347, 348, 357, 382, 384, 399, 416, 419, 435, 443, 452, 466, 477, 498, 505, 509, 518, 534, 563, 566, 609, 627, 645, 693, 701]}, "(0, 0, ζ)": {"ζ = 0": [0, 0, 0, 207, 252, 255, 304, 312, 332, 347, 347, 349, 368, 379, 382, 411, 430, 433, 441, 446, 450, 450, 472, 492, 497, 500, 507, 516, 535, 536, 583, 586, 603, 632, 640, 707], "ζ = 1/4*": [65, 68, 131, 201, 240, 258, 309, 312, 327, 328, 351, 361, 369, 388, 396, 407, 425, 427, 437, 439, 443, 454, 473, 487, 495, 501, 512, 515, 537, 541, 568, 579, 582, 635, 673, 712], "ζ = 1/2": [97, 102, 191, 192, 224, 264, 297, 315, 331, 337, 352, 352, 371, 397, 401, 414, 414, 422, 429, 431, 440, 456, 470, 490, 492, 504, 504, 516, 534, 541, 550, 580, 589, 631, 690, 718]}}, "density_of_states": {"bin_width_cm-1": 40, "percent_of_modes": [0, 0, 1, 2, 3, 5, 7, 8, 9, 9, 11, 10, 11, 6, 5, 5, 5, 3]}, "mean_frequency_cm-1": 418, "mean_frequency_by_element_cm-1": {"Li": 373, "Mn": 352, "O": 469}, "debye_temperature_of_the_mean_frequency_K": 801, "widest_gap_cm-1": 0, "zero_point_energy_meV_per_atom": 77.7, "vibrational_free_energy_meV_per_atom": {"50 K": 78, "100 K": 77, "200 K": 73, "298 K": 62, "600 K": -4, "1000 K": -146}, "vibrational_entropy_J_per_K_mol_atoms": {"50 K": 0.2, "100 K": 1.6, "200 K": 7.2, "298 K": 13.3, "600 K": 27.8, "1000 K": 39.8}, "isochoric_heat_capacity_J_per_K_mol_atoms": {"50 K": 0.7, "100 K": 4.1, "200 K": 12.8, "298 K": 17.8, "600 K": 22.8, "1000 K": 24.1}, "isochoric_specific_heat_at_298_K_J_per_g_K": 0.914, "mean_on_site_force_constant_N_per_m": {"Li": 62, "Mn": 491, "O": 225}, "rms_displacement_along_one_axis_at_298_K_Å": {"Li": 0.109, "Mn": 0.053, "O": 0.067}, "rms_displacement_along_one_axis_at_0_K_Å": {"Li": 0.085, "Mn": 0.034, "O": 0.051}, "rms_displacement_by_axis_at_298_K_Å": {"Li": {"a": 0.114, "b": 0.108, "c": 0.109}, "Mn": {"a": 0.052, "b": 0.052, "c": 0.056}, "O": {"a": 0.067, "b": 0.067, "c": 0.068}}}, "measured": ["Measured: highest zone-centre phonon 615 cm⁻¹ (monoclinic layered, powder, Raman spectroscopy).", "Measured: highest zone-centre phonon 603 cm⁻¹ (monoclinic layered, powder, 300 K, micro-Raman)."], "ground_state": {"method": "r²SCAN+U", "program": "dft", "energy_above_hull_meV_per_atom": 0, "magnetic_order": "antiferromagnetic", "kind_of_order_is_decided_in_this_method": false}, "notes_on_the_results": {"notes": ["The zone's boundary is listed only where a wave doubles the cell. The softest mode there has 55% of its kinetic energy on Mn and 41% on O, and moves the atoms mostly along b.", "The spectrum has no gap wider than 6 cm⁻¹.", "The forces are those of its calculated antiferromagnetic order at 0 K.", "The remaining notes are on the crystal's structure and ground state.", "The magnetic order is undecided, since the lowest states are too close to rank with confidence.", "The gap depends on the order: in r²SCAN+U and on the same k-points, another state, with a net moment of 3.0 μB per formula unit, has a gap that is 0.29 eV narrower."]}, "run_times": {"this_property": ["r²SCAN+U single point, 99 runs (spin-polarised): from 9 s (24 atoms, 96 k-points) to 59 s (48 atoms, 48 k-points) on 16 vCPUs, summing to 36 min.", "PBEsol+U single point (24 atoms, 50 k-points, spin-polarised): 10 s on 4 vCPUs (AMD EPYC).", "PBEsol+U single point (24 atoms, 216 k-points, spin-polarised): 13 s on 16 vCPUs (AMD EPYC).", "PBEsol+U relaxation (24 atoms, 50 k-points, spin-polarised, 5 steps): 8 s on 16 vCPUs (AMD EPYC).", "PBEsol+U single point with band energies, 3 runs (24 atoms, 216 k-points, spin-polarised): from 16 s (bands at 58 k-points) to 18 s (bands at 110 k-points) on 16 vCPUs (AMD EPYC), summing to 51 s.", "PBEsol+U DFPT permittivity and Born charges with their ground state (24 atoms, 96 k-points, further k-points of its own for the field's response, spin-polarised): 20 s on 16 vCPUs (AMD EPYC).", "phonopy, phonon spectrum and thermal properties from given force constants (12 atoms): 6 s on 4 vCPUs (AMD EPYC).", "phonopy, phonon density of states from given force constants (12 atoms): 3 s on 4 vCPUs (AMD EPYC).", "phonopy, phonon dispersion from given force constants (12 atoms): 2 s on 4 vCPUs (AMD EPYC).", "Together these used 9.9 vCPU-hours."]}}